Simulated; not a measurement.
{"formula": "NaB6C6N12H30I", "space_group": "R-3", "property": "Bader charges", "method": {"name": "r²SCAN+rVV10, with Bader's analysis of the density", "program": "our DFT code", "known_error": "In our tests on over 100 crystals, our DFT code's and VASP's mean charges of an element differed by 0.01 e in the median, and by about 0.3 e at most, in perchlorates, where our DFT code's match a calculation with all the electrons."}, "notes": ["Sites are numbered by element in the order of the structure's list, and are given only where an element's atoms differ by 0.05 e or more.", "A Bader charge is not an oxidation state: in a salt it's usually smaller, and in an alloy it also counts how the atoms share the space.", "Our own script averages the atoms' charges, and gives any maximum of the density on a bond between two like atoms of a non-metal or metalloid to those atoms.", "The values leave out spin–orbit coupling.", "The remaining notes are on the crystal's structure and ground state.", "In a crystal of molecules, the gap in r²SCAN+rVV10 was typically 35 to 45% narrower than by G₀W₀ in our tests.", "With spin–orbit coupling a gap in r²SCAN+rVV10 is usually too narrow, so it needn't be nearer the real one than the gap without."], "structure": {"cell": {"a": 10.873, "c": 16.322}, "sites": [["Na", "3a", 0, 0, 0], ["B", "18f", 0.0613, 0.2524, 0.2431], ["C", "18f", -0.002, 0.1963, 0.1555], ["N", "18f", 0.0097, 0.2993, 0.6024], ["N", "18f", 0.0436, 0.8486, 0.9094], ["H", "18f", -0.0054, 0.8438, 0.7081], ["H", "18f", 0.0076, 0.2686, 0.6617], ["H", "18f", 0.0136, 0.7514, 0.0679], ["H", "18f", 0.0411, 0.2414, 0.5675], ["H", "18f", 0.0348, 0.5565, 0.9055], ["I", "3b", 0, 0, 0.5]], "relaxed_in": "r²SCAN+rVV10", "starting_structure": "a measured one from the Crystallography Open Database"}, "values": {"mean_charges_e": {"Na": 0.89, "B": 1.99, "C": 0.59, "N": -1.39, "H": 0.03, "I": -0.69}, "charges_of_unlike_sites_e": {"N1": -1.32, "N2": -1.46, "H1": -0.6, "H2": 0.46, "H3": 0.46, "H4": 0.44, "H5": -0.6}, "mean_basin_volumes_Å3": {"Na": 8.2, "B": 2.7, "C": 12.0, "N": 17.5, "H": 6.5, "I": 53.6}}, "ground_state": {"method": "r²SCAN+rVV10", "program": "our DFT code", "energy_above_hull_meV_per_atom": 295, "magnetic_order": "none"}, "notes_on_the_results": {"notes": ["The remaining notes are on the crystal's structure and ground state.", "Its volume ends 7% smaller than in the measured structure from which it began. The calculation leaves out thermal and zero-point expansion."]}, "run_times": {"this_property": ["Our DFT code, r²SCAN+rVV10 single point with Bader charges (56 atoms, 81 k-points): 33 s on 16 vCPUs (AMD EPYC)."]}}